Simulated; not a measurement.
{"formula": "C12H16F4O4", "space_group": "P-1", "property": "band gap", "method": {"name": "HSE06, without phonons or spin–orbit coupling, but for the values that name the coupling", "program": "dft", "known_error": "In our tests on crystals of molecules or rare-gas atoms, HSE06's gap was 2 to 4.6 eV narrower than our G₀W₀'s and 3.8 narrower than one measured band gap, though 0.3 above one edge of absorption."}, "notes": ["Coordinates of k are in the reciprocal axes of the conventional cell."], "values": {"band_gap_eV": 6.79, "gap_type": "indirect", "valence_top_at": "zone-boundary point k = (0.5, −0.5, 0)", "conduction_bottom_at": "zone-boundary point k = (0, 0.5, 0)", "least_direct_gap_eV": 6.85, "least_direct_gap_at": "zone-boundary point k = (−0.5, 0.5, 0.5)", "band_gap_with_spin_orbit_eV": 6.79}, "structure": {"cell": {"a": 5.757, "b": 6.029, "c": 9.369, "alpha": 96.46, "beta": 101.67, "gamma": 108.11}, "sites": [["C", "2i", 0.002, 0.4233, 0.1458], ["C", "2i", 0.0977, 0.7697, 0.7673], ["C", "2i", 0.1171, 0.3215, 0.0313], ["C", "2i", 0.2099, 0.4973, 0.9331], ["C", "2i", 0.2, 0.6305, 0.2616], ["C", "2i", 0.3987, 0.2424, 0.5709], ["H", "2i", 0.0295, 0.838, 0.0379], ["H", "2i", 0.0404, 0.1507, 0.2789], ["H", "2i", 0.271, 0.2679, 0.0871], ["H", "2i", 0.2861, 0.4172, 0.8519], ["H", "2i", 0.2327, 0.295, 0.5603], ["H", "2i", 0.3617, 0.6555, 1.0006], ["H", "2i", 0.3625, 0.0678, 0.6002], ["H", "2i", 0.4615, 0.2419, 0.4689], ["O", "2i", 0.1699, 0.8135, 0.3057], ["O", "2i", 0.4082, 0.5801, 0.3115], ["F", "2i", 0.1778, 0.6785, 0.6527], ["F", "2i", 0.305, 0.9489, 0.8558]], "relaxed_in": "r²SCAN+rVV10", "starting_structure": "a measured one from the Crystallography Open Database"}, "ground_state": {"method": "r²SCAN+rVV10", "program": "dft", "energy_above_hull_meV_per_atom": 214, "band_gap_eV": 5.43, "magnetic_order": "none"}, "notes_on_the_results": {"notes": ["Spin–orbit coupling doesn't change the gap in r²SCAN on this structure, and so is taken not to change HSE06's.", "The remaining notes are on the crystal's structure and ground state.", "Its volume ends 10% smaller than in the measured structure from which it began. The calculation leaves out thermal and zero-point expansion."]}, "run_times": {"this_property": ["HSE06 single point with band energies (36 atoms, 18 k-points, bands at 7 k-points): 16 s on 16 vCPUs (AMD EPYC).", "r²SCAN single point, 2 runs (36 atoms): 6 s (40 k-points) and 14 s (144 k-points) on 16 vCPUs (AMD EPYC).", "r²SCAN single point with band energies, 3 runs (36 atoms, 40 k-points): from 7 s (bands at 30 k-points) to 17 s (bands at 146 k-points) on 16 vCPUs (AMD EPYC), summing to 34 s.", "r²SCAN+SOC single point with band energies (36 atoms, 40 k-points, with a search for the band edges over many further k-points): 17 s on 16 vCPUs (AMD EPYC).", "Together these used 23 vCPU-minutes.", "Of these, the runs added for a study of the band edges with spin–orbit coupling (methods run: r²SCAN, r²SCAN+SOC) used 19 vCPU-minutes.", "A calculation may also rest on runs that weren't added for it."]}}